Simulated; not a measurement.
{"material": "amorphous Zr₆₀Ba₄₀ oxide", "nominal_atomic_percent": {"Ba": 15.38, "O": 61.54, "Zr": 23.08}, "how_its_cells_were_made": "The learned potential PET-MAD-S 1.6 cooled 6 melts of about 100 atoms (starting temperature 4200 to 4400 K) at 91 to 97 K/ps, with its pressure corrected to DFT's, to 45% of their starting temperature, and then to 300 K in a few ps. VASP, in r²SCAN+rVV10 without spin, then relaxed each glass's atoms and volume at 0 K. Springs kept the hot anions from pairing. So fast a quench leaves more disorder than a real glass has, and the composition may really crystallise or unmix.", "cells": 6, "density": {"method": "The volume that VASP's r²SCAN+rVV10 gave after the learned potential's quench.", "known_error": "It was 4% from the measured density (root mean square) in 45 oxide glasses and dense films.", "g_per_cm3": 5.32}, "thermal_conductivity": {"method": "Calculated by the harmonic theory of Allen and Feldman, in r²SCAN+rVV10 without spin, by our plane-wave PAW DFT code. That relaxed each cell's atoms again at its volume, to 0.003 eV/Å, and found its force constants by perturbation theory, at 500 eV and Γ. They were interpolated to 4×4×4 wavevectors, with the long-ranged forces of the Born charges. A mode's diffusivity sums its couplings to the others by the heat flux, and we gave that sum's delta function a Gaussian's standard deviation of 0.89 to 0.94 meV, which is four spacings of the lower half of the modes. The modes have Bose–Einstein statistics, and the structure is frozen at every temperature. Anharmonicity, the long free paths of sound waves, any electrons' heat and a film's interfaces are left out.", "known_error": "It usually reads low, and it failed its check on films. For about 55 bulk oxide glasses at room temperature, it gave a median 0.8 of the measured value, and 0.65 to 1.1 for eight in ten. About a quarter of those were measured as diffusivities, which we multiplied by our own heat capacities. For 19 oxide and nitride films the median was 0.8 too, but that range was 0.5 to 1.6, and it predicted the changes between one laboratory's films no better than assuming none. In–Zn and In–Ga–Zn oxides read 0.45 to 0.75, and no oxide of Hf or Zr could be checked. Other temperatures are nearly unchecked, and the cold values can be much lower still, as Si₃N₄'s was at 100 K.", "numerical_tests": "In tests on three to fourteen oxide cells each, other k-points, a higher cutoff or HSE06 moved the value at 300 K by under 2%. Twice the atoms moved Al₂O₃'s by 2%, and SiO₂'s by −1 ± 8%. VASP's force constants, with our own sum, agreed within 3% in two cells.", "at_300_k_w_per_m_k": 0.647, "its_standard_error_over_the_cells": 0.01, "by_cell_at_300_k_w_per_m_k": {"1": 0.658, "2": 0.622, "3": 0.681, "4": 0.597, "5": 0.661, "6": 0.661}, "thermal_diffusivity_at_300_k_mm2_per_s": 0.315, "by_temperature_w_per_m_k": {"100 K": 0.36, "150 K": 0.474, "200 K": 0.554, "250 K": 0.609, "300 K": 0.647, "400 K": 0.692, "500 K": 0.717, "600 K": 0.731}}, "minimum_thermal_conductivity": {"method": "Cahill and Pohl's formula, for comparison, with the speeds of sound from Voigt's averages of VASP's r²SCAN+rVV10 elastic constants. For those a learned potential proposed how the ions follow a strain.", "known_error": "For about 75 oxides and nitrides, the value at 300 K was a median 1.0 times the measured one, and 0.7 to 1.6 for eight in ten. Such cells' Young's moduli average about a fifth under the measured ones, so the speeds are probably a tenth low.", "longitudinal_and_transverse_speeds_km_per_s": [4.6, 2.29], "at_300_k_w_per_m_k": 0.74, "at_high_temperature_w_per_m_k": 0.8}, "thermodynamics": {"method": "Our harmonic sums over the same r²SCAN+rVV10 modes of our DFT code, at constant volume.", "known_error": "They weren't checked against measurements. They leave out anharmonicity, expansion, the glass transition and the configurational entropy.", "heat_capacity_j_per_g_k": {"100 K": 0.185, "150 K": 0.263, "200 K": 0.319, "250 K": 0.358, "300 K": 0.386, "400 K": 0.421, "500 K": 0.44, "600 K": 0.451}, "vibrational_entropy_at_300_k_j_per_k_and_mole_of_atoms": 23.9, "zero_point_energy_mev_per_atom": 58.0}, "vibrations": {"method": "Our sums over the same harmonic r²SCAN+rVV10 modes and Allen–Feldman diffusivities of our DFT code, with the cells pooled. A participation ratio is 1 where all atoms share a mode's energy equally.", "known_error": "They weren't checked against measurements. In four cells of various glasses, VASP's wavenumbers agreed within about 5 cm⁻¹ (root mean square). So small a cell describes the lowest band poorly, and overstates a localised mode's participation ratio.", "columns": ["per cent of the modes", "their mean diffusivity in mm²/s", "per cent of the conductivity at 300 K", "their mean participation ratio at Γ", "per cent of the infrared intensity at Γ, by the Born charges of every cell"], "by_wavenumber_per_cm": {"0 to 50": [3.6, 0.632, 9.1, 0.16, 0.2], "50 to 100": [11.3, 0.432, 19.0, 0.21, 1.4], "100 to 150": [10.9, 0.362, 15.1, 0.32, 2.8], "150 to 200": [9.6, 0.275, 9.8, 0.38, 4.3], "200 to 250": [9.5, 0.251, 8.5, 0.38, 5.6], "250 to 300": [8.8, 0.257, 7.7, 0.37, 10.1], "300 to 350": [7.9, 0.286, 7.3, 0.36, 14.7], "350 to 400": [6.7, 0.281, 5.7, 0.32, 11.6], "400 to 450": [6.2, 0.251, 4.4, 0.29, 10.5], "450 to 500": [6.0, 0.261, 4.1, 0.25, 12.4], "500 to 550": [5.4, 0.277, 3.6, 0.25, 11.7], "550 to 600": [4.4, 0.278, 2.6, 0.25, 7.9], "600 to 650": [2.3, 0.254, 1.2, 0.23, 2.9], "650 to 700": [3.2, 0.211, 1.2, 0.19, 2.0], "700 to 750": [2.7, 0.139, 0.6, 0.16, 1.2], "750 to 800": [1.4, 0.064, 0.1, 0.07, 0.9], "800 to 850": [0.1, 0.011, 0.0, 0.05, 0.0]}}, "dielectric_response": {"method": "Perturbation theory in r²SCAN+rVV10 by our DFT code, on a shifted 2×2×2 mesh, with the ions' part from the harmonic modes at Γ. One soft mode can dominate that part in a cell, so these are medians over every cell.", "known_error": "These weren't themselves checked against measurements. In 356 oxide cells both constants were a median 2% above those of a method in VASP, whose static constant erred by about 25% against measured oxides. That one was 1.6 to 1.8 times too high for five of nine films with much La or Zr, and only 0.4 to 0.6 of the four highest measured constants, those of Nb₂O₅, SrTa₂O₆, LaLuO₃ and a bismuth borate.", "electronic_dielectric_constant": 3.91, "static_dielectric_constant": 18.6, "mean_born_charges_e": {"Ba": 2.78, "O": -2.45, "Zr": 4.68}}, "run_times": ["r²SCAN+rVV10 relaxation, perturbation theory with a field and Allen–Feldman sums in our DFT code, 6 runs (99 to 101 atoms): 545 to 741 s each on 16 vCPUs (AMD EPYC)."]}